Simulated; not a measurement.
{"formula": "RhPtSn", "space_group": "P6_3/mmc", "property": "plasma frequency and Fermi velocity", "method": {"name": "r²SCAN", "program": "The DFT code and BoltzTraP2 26.3.1", "known_error": "In our tests on 28 metals, its plasma frequencies missed the measured ones by 13% in the median and were mostly too high, most of all in the magnets Fe and FeSn, at 1.7 and 2.6 times the measured."}, "notes": ["BoltzTraP2 interpolated the bands from 189 irreducible k-points. The sums over the Fermi surface are at 300 K, without spin–orbit coupling. The plasma frequency is Drude's, unscreened. All electrons are taken to have one mean free path λ, which isn't calculated. Correlations that make electrons heavier are left out."], "values": {"plasma_frequency_eV": 4.51, "rms_fermi_velocity_1e5_m_per_s": 6.24, "resistivity_times_mean_free_path_1e-16_ohm_m2": 15.4, "lowest_plasma_frequency_eV": 3.08, "highest_plasma_frequency_eV": 5.08, "resistivity_times_mean_free_path_along_best_axis_1e-16_ohm_m2": 12.3, "resistivity_times_mean_free_path_along_worst_axis_1e-16_ohm_m2": 30.9}, "structure": {"cell": {"a": 4.487, "c": 5.612}, "sites": [["Rh", "2c", "1/3", "2/3", 0.25], ["Pt", "2a", 0, 0, 0], ["Sn", "2d", "1/3", "2/3", 0.75]], "relaxed_in": "r²SCAN", "starting_structure": "a calculated one from the Alexandria database"}, "ground_state": {"method": "r²SCAN", "program": "dft", "energy_above_hull_meV_per_atom": 59, "magnetic_order": "none"}, "notes_on_the_results": {"notes": ["The plasma frequency is 5.08 eV in the ab plane and 3.08 along c, with a root mean square of 4.51. On their own k-mesh, these sums have 0.33 states per eV and atom at the Fermi level.", "The resistivity times λ is 12.3 × 10⁻¹⁶ Ω m² in the ab plane and 30.9 along c, with a harmonic mean of 15.4."]}, "run_times": {"this_property": ["r²SCAN single point with band energies, 3 runs (6 atoms, 567 k-points): from 10 s (bands at 80 k-points) to 18 s (bands at 320 k-points) on 4 vCPUs (AMD EPYC), summing to 41 s.", "BoltzTraP2, band interpolation and Boltzmann transport, 2 runs (6 atoms, 6 bands): 6 s (80 irreducible k-points) and 6 s (189 irreducible k-points) on 4 vCPUs (AMD EPYC).", "Together these used 3.5 vCPU-minutes."]}}